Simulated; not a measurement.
{"formula": "Ca2H3Cl", "space_group": "P-3m1", "property": "spin–orbit splittings at the band edges", "method": {"name": "r²SCAN with spin–orbit coupling", "program": "dft", "known_error": "In our tests on 11 semiconductors with no atom heavier than tellurium, r²SCAN's split-off energies were typically 5% under the measured ones (in Carrier and Wei, arXiv:cond-mat/0403409), while its gaps are usually too narrow, and its spin splittings have had only one test against measurement (Sakano et al., arXiv:1205.3005)."}, "notes": ["The bands, and so the gap, were made self-consistent with spin–orbit coupling, with no atom moved.", "The crystal has an inversion, which with time reversal keeps every level twofold, so no band's spins are split.", "The remaining notes are on the crystal's structure and ground state.", "The gap in r²SCAN is typically 20 to 30% too narrow, by our tests."], "values": {"r²SCAN_gap_without_the_coupling_eV": 2.05, "r²SCAN_gap_with_the_coupling_eV": 2.05, "valence_top_at": "A", "conduction_bottom_at": "L", "valence_spin_splitting_meV": 0, "valence_spin_splitting_coefficient_α_eV_Å": 0, "conduction_spin_splitting_meV": 0, "conduction_spin_splitting_coefficient_α_eV_Å": 0}, "structure": {"cell": {"a": 3.84, "c": 6.563}, "sites": [["Ca", "2d", "1/3", "2/3", 0.1948], ["H", "1a", 0, 0, 0], ["H", "2d", "1/3", "2/3", 0.8444], ["Cl", "1b", 0, 0, 0.5]], "relaxed_in": "r²SCAN", "starting_structure": "a calculated one, made by putting other elements into a structure from the Materials Project or the Crystallography Open Database and relaxing it with the learned potential PET-OMat"}, "ground_state": {"method": "r²SCAN", "program": "dft", "energy_above_hull_meV_per_atom": 19, "magnetic_order": "none"}, "notes_on_the_results": {"notes": ["Without the coupling, neither edge is a threefold level that lies clear of the other bands, so no split-off energy is given."]}, "run_times": {"this_property": ["r²SCAN+SOC single point with band energies (6 atoms, 144 k-points, with a search for the band edges over many further k-points): 4 s on 16 vCPUs (Intel Xeon)."]}}